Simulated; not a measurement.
{"formula": "In2IrO6", "space_group": "Pnnm", "property": "effective masses", "method": {"name": "r²SCAN without spin–orbit coupling or phonons, as the bare bands' conductivity masses, averaged over each edge's carriers at 300 K", "program": "The DFT code and BoltzTraP2 26.3.1", "known_error": "We have no test on magnets or on bands as narrow as its holes', whose masses depend strongly on the functional, and whose real carriers often hop as small polarons."}, "notes": ["A carrier's mass is the harmonic mean over directions.", "The distance to the next band is the least at one k-point, among the states within 0.1 eV of the edge.", "The masses are averaged over magnetic domains.", "Spin–orbit coupling on its heavy atoms can change the masses markedly.", "The moments are held in their order, which a real crystal may have lost at 300 K. Another order, even of nearly the same energy, can halve or double a heavy mass.", "The remaining notes are on the crystal's structure and ground state.", "The magnetic orders were compared without spin–orbit coupling, which is strong on Ir, and can change which is lowest.", "r²SCAN can choose the wrong magnetic order, or give one to a crystal that really has none."], "caution": "Some of these results are doubtful; see the notes after them.", "structure": {"cell": {"a": 5.049, "b": 5.38, "c": 8.784}, "sites": [["In", "4e", 0, 0, 0.2004], ["Ir", "2c", 0, 0.5, 0], ["O", "4g", 0.1915, 0.1994, 0], ["O", "8h", 0.2123, 0.6581, 0.1575]], "relaxed_in": "r²SCAN", "starting_structure": "a calculated one from the Alexandria database"}, "values": {"electron_mass_mₑ": 2.9, "electron_masses_by_direction_mₑ": {"along c": 2.1, "along b": 2.8, "along a": 4.7}, "electron_density_of_states_mass_mₑ": 4.3, "effective_density_of_conduction_states_at_300_K_per_cm3": 2.3e+20, "distance_to_the_next_conduction_band_of_its_spin_eV": 0.0, "hole_mass_mₑ": 7.6, "hole_masses_by_direction_mₑ": {"along b": 6.4, "along a": 7.7, "along c": 9.1}, "hole_density_of_states_mass_mₑ": 5.7, "effective_density_of_valence_states_at_300_K_per_cm3": 3.4e+20, "distance_to_the_next_valence_band_of_its_spin_eV": 0.0}, "ground_state": {"method": "r²SCAN", "program": "dft", "energy_above_hull_meV_per_atom": 86, "magnetic_order": "antiferromagnetic"}, "notes_on_the_results": {"notes": ["HSE06 puts a band edge in another valley, so the masses may differ from these.", "The gap of these bands, 0.52 eV, is well under HSE06's, 1.70, but HSE06 can overstate the gaps of such compounds, so either may be the nearer.", "The real crystal may be a metal, without these band edges.", "The magnetic cell is twice as large as the crystal's primitive cell. That folds the bands, so the next band can be the same one, brought from another wavevector.", "The remaining notes are on the crystal's structure and ground state.", "Without a U, the gap in r²SCAN of a compound with moments on an open d shell can be several times too narrow."]}, "run_times": {"this_property": ["r²SCAN single point with band energies, 5 runs (36 atoms, 90 k-points, spin-polarised): from 48 s (bands at 40 k-points) to 3.8 min (bands at 320 k-points) on 16 vCPUs (AMD EPYC), summing to 12 min.", "BoltzTraP2, band interpolation and Boltzmann transport (36 atoms, 20 bands, 520 irreducible k-points): 6 s on 4 vCPUs (Intel Xeon).", "Together these used 3.2 vCPU-hours."]}}